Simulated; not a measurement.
{"what": "The passage of one Sr atom through monolayer h-BN with a single B vacancy.", "series": ["Metals through monolayer h-BN with a single B vacancy (the metal changes)", "Sr through openings in monolayer h-BN (the opening changes)"], "method": "Plane-wave PAW DFT in our DFT code, with a smooth cutoff about 510 eV, Gaussian smearing of 0.01 eV, a dipole correction and a search for lower electronic states at each minimum and top. Structures, and every value that names no other method, are from r²SCAN+rVV10 on Γ alone, at its own lattice constant. The values of HSE06+rVV10, rev-vdW-DF2, RPBE are single points at those structures, and not their own minima or saddles. HSE06's rVV10 has our DFT code's own fitted damping. RPBE has no dispersion. The periodic cell is neutral, with one guest, and the sheet free-standing, with no substrate, metal film or field. Energies are static, with no zero-point or thermal terms, and with collinear spin and no spin–orbit coupling.", "search": "The learned potential PET-MAD-S 1.6 proposed the structures: it dropped the atom on up to ten spots of each face (or of one, where they're alike) and put it at 16 random places in the sheet, all within 2.3 Å of the defect's middle, and relaxed 15 ways through, of which 1 had its minima relaxed in DFT. The minima and tops given here were then relaxed in r²SCAN+rVV10, with every atom free and the cell fixed, the tops by a climbing elastic band. The atom was also dropped into the widest channel in r²SCAN+rVV10 itself. The path is the lowest over all those hops, which may be joined through copies by symmetry. Hops that looked far lower than the highest weren't climbed. No path was tried on which the atom stays behind in place of one of the sheet's, so a lower route may exist.", "lab_check": "The barriers are unchecked, as we found no measured one for a metal's passage through a known opening. Against related measurements, mostly on supported sheets or bulk crystals, r²SCAN+rVV10 missed two of our marks. Taking a top under the free atom's energy plus 0.3 eV as passable, it gave 4 of 5 reported outcomes (3 of them inferred with DFT's help), but not the only one that was blocked, Au at bilayer silica. For K on graphene it gave a binding 46% (0.46 eV) stronger, and a height just over 7% lower, than those on graphite, against marks of 25% and 7%. It met our marks on 6 bond lengths in graphene's holes (1.2% off on average; 4 are EXAFS fits of N-doped carbon powders) and on adatoms' sites and magnetism (5 of 6 right, but not Co's site).", "known_errors": "The search can miss a lower path or minimum. A second one, with other random starts and twice the effort, moved 5 of 58 random cases' barriers by over 0.1 eV: one down by 0.4 eV (53%), and four up by 8 to 14%. Another learned potential led DFT to a barrier over 0.1 eV lower in 2 of 27 (by 4 to 5%), and to such a deeper minimum in 1 of 28 (by 7% of its binding). Cells about twice as large moved 10 barriers by 0.05 eV on average (1.5% of their mean, but 45% of the smallest), and their binding energies by up to 7%, though the cases that depend most on the k-mesh weren't among them. In 4 cases VASP, on the same structures, differed by up to 0.02 eV in the barrier (at most 8%) and up to 0.13 eV in the binding energy (29% of that one).", "definitions": "A minimum counts if the guest has pulled none of the sheet's atoms from its place and lies within 3.1 Å of the defect's axis, or else only where no other was found. A landing is the lowest such one that an atom dropped from that side relaxed into, which can lie within the sheet, or at which the proposed paths stopped at over 0.5 Å from the middle on that side, if the way from there has the same top. A barrier is the path's top over that landing, so it leaves out the energy to get away again afterwards. The binding energy is the free atom's and the empty sheet's, less that of the deepest minimum that counts, which needn't lie on the path. A height is over the sheet's middle plane, as that lies about the atom. The solid metal is fcc Sr.", "empty_sheet": {"cell": "N36B35", "unstrained_lattice_constant_A": 2.499, "faces_are_alike": true, "widest_straight_channel_radius_to_the_nuclei_A": 1.56, "buckling_A": 0.51, "cell_moment_muB": {"r²SCAN+rVV10": 1.0, "HSE06+rVV10": 1.0, "rev-vdW-DF2": 1.0, "RPBE": 1.0}, "highest_filled_and_lowest_empty_level_from_the_upper_vacuum_eV": {"r²SCAN+rVV10": [-6.07, -4.8], "HSE06+rVV10": [-6.62, -4.47]}, "about": "This is the lowest form that was found from starts near the plain cut. One whose atoms have hopped to other sites could be lower.", "largest_move_as_the_opening_relaxed_A": 0.3}, "free_atom_moment_muB": {"r²SCAN+rVV10": 0.0, "HSE06+rVV10": 0.0, "rev-vdW-DF2": 0.0, "RPBE": 0.0}, "outcome": "In r²SCAN+rVV10 the opening holds the atom 6.7 eV more tightly than the perfect sheet does, so getting away costs more than passing.", "energies": {"barrier_from_above_eV": {"r²SCAN+rVV10": 4.69, "HSE06+rVV10": 4.79, "rev-vdW-DF2": 4.49, "RPBE": 4.43}, "binding_energy_eV": {"r²SCAN+rVV10": 6.91, "HSE06+rVV10": 6.76, "rev-vdW-DF2": 6.75, "RPBE": 6.22}, "top_over_the_free_atom_eV": {"r²SCAN+rVV10": -2.22, "HSE06+rVV10": -1.96, "rev-vdW-DF2": -2.26, "RPBE": -1.79}, "deepest_minimum_over_the_solid_metal_eV": {"r²SCAN+rVV10": -4.93}, "top_over_the_solid_metal_eV": {"r²SCAN+rVV10": -0.24}, "deepest_minimum_over_an_adatom_on_the_perfect_sheet_eV": {"r²SCAN+rVV10": -6.68, "HSE06+rVV10": -6.52, "rev-vdW-DF2": -6.52, "RPBE": -6.35}, "top_over_an_adatom_on_the_perfect_sheet_eV": {"r²SCAN+rVV10": -1.99, "HSE06+rVV10": -1.73, "rev-vdW-DF2": -2.04, "RPBE": -1.92}}, "agreement": {"barrier_from_above": "The 4 functionals span 0.36 eV (8% of r²SCAN+rVV10's value), and agree on the sign.", "binding_energy": "The 4 functionals span 0.69 eV (10% of r²SCAN+rVV10's value), and agree on the sign.", "top_over_the_free_atom": "The 4 functionals span 0.47 eV (21% of r²SCAN+rVV10's value), and agree on the sign."}, "rates": {"about": "log₁₀ of the passages a second of an atom at the upper landing, by Arrhenius's law with an assumed, and not calculated, attempt frequency of 10¹³ per second. It leaves out getting away on the far side, and the atom's leaving by easier ways.", "at_100_C": {"r²SCAN+rVV10": -50.3, "HSE06+rVV10": -51.7, "rev-vdW-DF2": -47.6, "RPBE": -46.8, "spread_in_decades": 4.9}, "at_400_C": {"r²SCAN+rVV10": -22.1, "HSE06+rVV10": -22.9, "rev-vdW-DF2": -20.6, "RPBE": -20.2, "spread_in_decades": 2.7}}, "landing_from_above": {"height_A": 1.96, "nearest_neighbours_A": {"N": [2.27, 2.38, 2.38]}, "guest_hirshfeld_moment_muB": 0.01, "guest_bader_charge_e": 1.54, "largest_move_of_a_sheet_atom_A": 1.17, "cell_moment_muB": {"r²SCAN+rVV10": 1.0, "HSE06+rVV10": 1.0, "rev-vdW-DF2": 1.0, "RPBE": 1.0}, "highest_filled_and_lowest_empty_level_from_the_upper_vacuum_eV": {"r²SCAN+rVV10": [-4.12, -3.56], "HSE06+rVV10": [-4.65, -3.34]}}, "top_of_the_path": {"height_A": -0.14, "nearest_neighbours_A": {"N": [2.16, 2.16, 2.17, 2.74, 2.74], "B": [2.6, 2.6, 2.61, 2.61, 2.78, 2.78]}, "guest_hirshfeld_moment_muB": 0.08, "guest_bader_charge_e": 1.49, "largest_move_of_a_sheet_atom_A": 1.26, "cell_moment_muB": {"r²SCAN+rVV10": 1.0, "HSE06+rVV10": 1.0, "rev-vdW-DF2": 1.0, "RPBE": 1.0}, "highest_filled_and_lowest_empty_level_from_the_upper_vacuum_eV": {"r²SCAN+rVV10": [-5.45, -4.83], "HSE06+rVV10": [-5.91, -4.82]}, "energy_of_bending_the_sheet_alone_eV": 2.75}, "path": {"about": "From above to below, in r²SCAN+rVV10. Energies count from the landing from above, and the images' include the smearing's entropy.", "steps": [{"minimum_eV": 0.0, "height_A": 1.96, "nearest_neighbours_A": {"N": [2.27, 2.38, 2.38]}}, {"hop": "climbed", "top_eV": 4.69, "images_height_A": [1.96, 1.95, 1.85, 1.43, -0.14, -1.69, -1.88, -1.95, -1.96], "images_eV": [0.0, 0.01, 0.17, 1.41, 4.69, 1.14, 0.17, 0.0, 0.0], "images_cell_moment_muB": [1.0, 1.0, 1.0, 1.0, 1.0, 1.0, 1.0, 1.0, 1.0]}, {"minimum_eV": 0.0, "height_A": -1.96, "nearest_neighbours_A": {"N": [2.27, 2.38, 2.38]}}], "crosses_this_far_from_the_axis_A": 0.2}, "structures": {"about": "Cartesian positions in Å, from r²SCAN+rVV10, of the guest and of 24 of the sheet's atoms about its way.", "cell": [[14.996, 0.0, 0.0], [-7.498, 12.987, 0.0], [0.0, 0.0, 14.0]], "empty": ["N 1.34 -0.78 0.00", "B -1.26 2.16 0.10", "N 0.02 1.59 0.26", "N -1.25 3.62 0.09", "B 1.22 -2.18 0.00", "N 2.50 -2.89 0.01", "B 2.50 0.03 0.00", "N 3.75 -0.72 -0.01", "B 1.28 2.18 0.10", "N 2.52 1.46 0.01", "B 0.00 4.34 0.08", "N 1.26 3.63 0.08", "B 3.74 -2.16 0.00", "B 3.76 2.18 0.00", "N -3.76 -0.73 -0.09", "B -3.75 -2.17 -0.08", "N -2.51 -2.91 -0.08", "B -2.50 0.01 -0.10", "N -1.37 -0.81 -0.26", "B -3.75 2.16 0.00", "N -2.50 1.44 0.00", "B 0.00 -4.35 0.00", "B -1.25 -2.20 -0.10", "N -0.01 -2.91 -0.02"], "landing_from_above": ["Sr 0.08 0.04 2.33", "N 1.38 -0.74 0.49", "B -1.24 2.15 0.29", "N 0.05 1.57 0.50", "N -1.25 3.60 0.07", "B 1.24 -2.15 0.29", "N 2.49 -2.88 0.07", "B 2.53 0.01 0.15", "N 3.77 -0.72 -0.03", "B 1.27 2.19 0.15", "N 2.52 1.46 0.07", "B 0.00 4.33 -0.04", "N 1.27 3.63 -0.03", "B 3.75 -2.16 -0.04", "B 3.76 2.17 -0.07", "N -3.78 -0.73 0.07", "B -3.77 -2.17 -0.01", "N -2.52 -2.90 0.07", "B -2.54 -0.07 0.46", "N -1.45 -0.84 0.91", "B -3.73 2.15 0.15", "N -2.50 1.42 0.36", "B -0.01 -4.31 0.15", "B -1.33 -2.17 0.45", "N -0.02 -2.87 0.36"], "top_of_the_path": ["Sr 0.00 0.16 -0.35", "N 1.70 -0.85 -1.21", "B -1.26 2.24 0.58", "N 0.00 1.77 1.12", "N -1.27 3.67 0.41", "B 1.38 -2.20 -0.84", "N 2.54 -2.92 -0.35", "B 2.60 -0.06 -0.42", "N 3.81 -0.74 -0.06", "B 1.26 2.24 0.57", "N 2.41 1.40 0.07", "B 0.00 4.37 0.40", "N 1.27 3.67 0.41", "B 3.78 -2.19 -0.12", "B 3.70 2.14 0.10", "N -3.81 -0.74 -0.05", "B -3.78 -2.19 -0.12", "N -2.54 -2.92 -0.35", "B -2.60 -0.06 -0.42", "N -1.70 -0.85 -1.20", "B -3.70 2.14 0.10", "N -2.41 1.40 0.07", "B 0.00 -4.29 -0.46", "B -1.39 -2.20 -0.84", "N 0.00 -2.83 -0.78"]}, "run_times": ["relaxation with r²SCAN+rVV10 in our DFT code (2 atoms): 4 s on 8 vCPUs (AMD EPYC).", "starting structures, relaxed by the learned potential PET-MAD-S 1.6 (71 atoms): 75 s on 4 vCPUs (AMD EPYC).", "r²SCAN+rVV10 relaxations in our DFT code, with searches for lower electronic states, 17 runs (71 to 72 atoms): 71 to 234 s each on 16 vCPUs (AMD EPYC).", "a search for resting places and paths, by the learned potential PET-MAD-S 1.6 (72 atoms): 469 s on 8 vCPUs (Intel Xeon).", "r²SCAN+rVV10 climbing elastic band in our DFT code, with a search for lower electronic states at its top (72 atoms): 583 s on 16 vCPUs (AMD EPYC).", "single points in our DFT code, with searches for lower electronic states, by r²SCAN+rVV10, rev-vdW-DF2, RPBE, 4 runs (1 to 72 atoms): 69 to 156 s each on 16 vCPUs (AMD EPYC).", "HSE06+rVV10 single point in our DFT code, started from r²SCAN+rVV10's, with searches for lower electronic states, 4 runs (1 to 72 atoms): 14 to 27 s each on one H200.", "single points in our DFT code, with searches for lower electronic states, by r²SCAN+rVV10 (71 atoms): 38 s on 16 vCPUs (AMD EPYC).", "r²SCAN+rVV10 relaxation of the solid metal in our DFT code (1 atoms): 63 s on 8 vCPUs (AMD EPYC)."]}